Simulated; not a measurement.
{"formula": "BaGeReO6", "space_group": "P312", "property": "effective masses", "method": {"name": "r²SCAN without spin–orbit coupling or phonons, as the bare bands' conductivity masses, averaged over each edge's carriers at 300 K", "program": "The DFT code and BoltzTraP2 26.3.1"}, "notes": ["A carrier's mass is the harmonic mean over directions.", "The distance to the next band is the least at one k-point, among the states within 0.1 eV of the edge.", "The masses are averaged over magnetic domains.", "Spin–orbit coupling on its heavy atoms can change the masses markedly.", "The moments are held in their order, which a real crystal may have lost at 300 K. Another order, even of nearly the same energy, can halve or double a heavy mass.", "The remaining notes are on the crystal's structure and ground state.", "With spin–orbit coupling a gap in r²SCAN is usually too narrow, so it needn't be nearer the real one than the gap without.", "The magnetic orders were compared without spin–orbit coupling, which is strong on Re, and can change which is lowest.", "r²SCAN can choose the wrong magnetic order, or give one to a crystal that really has none."], "caution": "Some of these results are doubtful; see the notes after them.", "values": {"electron_mass_mₑ": 4.6, "electron_masses_by_direction_mₑ": {"in the ab plane": 3.2, "along c": 31}, "electron_density_of_states_mass_mₑ": 7.4, "effective_density_of_conduction_states_at_300_K_per_cm3": 5.1e+20, "distance_to_the_next_conduction_band_of_its_spin_eV": 0.09, "hole_mass_mₑ": 3.2, "hole_masses_by_direction_mₑ": {"in the ab plane": 2.4, "along c": 13}, "hole_density_of_states_mass_mₑ": 3.6, "effective_density_of_valence_states_at_300_K_per_cm3": 1.7e+20, "distance_to_the_next_valence_band_of_its_spin_eV": 2.25}, "structure": {"cell": {"a": 5.16, "c": 5.659}, "sites": [["Ba", "1a", 0, 0, 0], ["Ge", "1d", "1/3", "2/3", 0.5], ["Re", "1f", "2/3", "1/3", 0.5], ["O", "6l", 0.405, -0.0019, 0.308]], "relaxed_in": "r²SCAN", "starting_structure": "a calculated one from the Alexandria database"}, "ground_state": {"method": "r²SCAN", "program": "dft", "energy_above_hull_meV_per_atom": 56, "magnetic_order": "antiferromagnetic", "kind_of_order_is_decided_in_this_method": false}, "notes_on_the_results": {"notes": ["The gap of these bands, 0.82 eV, is well under HSE06's, 1.99, so their edges may be other states than the real ones, or have other shapes.", "The magnetic cell is twice as large as the crystal's primitive cell. That folds the bands, so the next band can be the same one, brought from another wavevector.", "The remaining notes are on the crystal's structure and ground state.", "The magnetic order is undecided, since the states that were compared may fill their orbitals differently.", "Without a U, the gap in r²SCAN of a compound with moments on an open d shell can be several times too narrow."], "on_the_method": {"known_error": "We have no test on magnets or on bands as narrow as its electrons' and holes', whose masses depend strongly on the functional, and whose real carriers often hop as small polarons."}}, "run_times": {"this_property": ["r²SCAN single point with band energies, 4 runs (18 atoms, 147 k-points, spin-polarised): from 18 s (bands at 78 k-points) to 2.3 min (bands at 320 k-points) on 16 vCPUs, summing to 4.2 min.", "BoltzTraP2, band interpolation and Boltzmann transport (18 atoms, 8 bands, 331 irreducible k-points): 4 s on 4 vCPUs (AMD EPYC).", "Together these used 67 vCPU-minutes."]}}